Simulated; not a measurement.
{"formula": "BaAuSe2", "space_group": "P4mm", "property": "optical response and colour of a metal", "method": {"name": "r²SCAN+rVV10", "program": "dft", "known_error": "In our tests on 21 metals, its reflectance near 633 nm missed the measured one by 4 percentage points in the median, but by 19 to 28 in copper, TiN and AuAl₂, and in an earlier test by 38 in VN."}, "notes": ["The spectrum is that of independent particles, without local fields or spin–orbit coupling. The free electrons' damping isn't calculated, but taken as 0.1 eV. The transitions between bands are smeared by 0.1 eV, and their lifetimes, which would smooth peaks and dips, are left out.", "A reflectance is a flat surface's at normal incidence, and the colour is that of its mirror reflection in daylight. They and ε are means over polarisations. The film is free-standing and has that mean ε, and the sunlight is AM1.5G. The sphere is far smaller than the wavelength, and a value for a range is a mean over photon energy.", "r²SCAN+rVV10 puts the filled d bands of Au too high, so any transitions from them begin too low, in a true metal by some tenths of an eV.", "The lowest plasmon is taken as the first energy at which ε₁ rises through zero with an ε₂ under 2, or under 5 if that zero is sharp. The strongest peak of energy loss can lie far higher. Over 8 eV ε₁ often grazes zero, so the plasmon can be many eV wide, and another zero could have counted. Its energy hasn't been tested against measurement."], "structure": {"cell": {"a": 5.133, "c": 4.309}, "sites": [["Ba", "1a", 0, 0, 0], ["Au", "1b", 0.5, 0.5, 0.4081], ["Se", "2c", 0.5, 0, 0.4911]], "relaxed_in": "r²SCAN+rVV10", "starting_structure": "a calculated one from the Alexandria database"}, "values": {"unscreened_plasma_energy_of_free_electrons_eV": 4.37, "least_unscreened_plasma_energy_over_polarisations_eV": 0.27, "polarisation_of_plasmon_and_onset": "across c", "lowest_plasmon_eV": 10.91, "interband_onset_eV": 0.53, "reflectance_percent": {"450 nm": 28, "550 nm": 37, "633 nm": 36, "650 nm": 35}, "permittivity_at_633_nm": {"ε1": 1.2, "ε2": 6.9}, "interband_ε2": {"0.5 eV": 0.37, "0.75 eV": 3.3, "1 eV": 4.5, "1.25 eV": 5.0, "1.5 eV": 4.9, "2 eV": 6.8, "3 eV": 2.7, "5 eV": 4.9}, "colour_CIELAB": {"L*": 67, "a*": -5, "b*": 11, "C*": 12}, "sunlight_absorbed_by_an_opaque_piece_percent": 59, "daylight_through_a_10_nm_film_percent": 57, "width_of_hyperbolic_range_eV": 0.89, "absorption_of_a_small_sphere_in_water_um2_per_um3": {"400 to 700 nm": 23, "700 to 1350 nm": 9.1}, "mean_interband_ε2_from_800_to_2500_nm": 3.9}, "ground_state": {"method": "r²SCAN+rVV10", "program": "dft", "energy_above_hull_meV_per_atom": 67, "magnetic_order": "none"}, "notes_on_the_results": {"notes": ["The free electrons' plasma energy is 4.37 eV (5.3 across c and 0.3 along c). The plasmon is given for light polarised across c, where the crystal conducts best. That polarisation's ε₁ first rises through zero at 2.84 eV, but with an ε₂ of 3.8 that is too damped to count as a plasmon. With such a loss a zero counts only if its width is under a fifth of its energy, and this one's width is 0.87 eV. The lowest zero that is sharp, or has little loss, is the plasmon at 10.91 eV.", "Up to 8 eV, the mean ε₂ of the transitions between bands has local peaks of 6.6 at 1.9 eV and 9.1 at 5.6 eV. For light polarised across c, the ε₂ of the transitions between bands first reaches 1 at 0.53 eV. A clear window, in which it stays under 1 just above the plasmon, is looked for only where the plasmon lies under 5 eV.", "At 633 nm, by axis, ε is −1.1 + 10i across c and 5.8 + 0.41i along c. Depending on the polarisation, it reflects 45% across c and 17% along c, a contrast of 28 points.", "Between 0.5 and 5 eV, a small sphere of it in water absorbs with its most prominent peak at 2.68 eV, where its cross-section for each volume is 34 μm² per μm³ and ε is −1.3 + 4.5i for the polarisation that absorbs most. The sphere's plasmon needs ε₁ near −3.5 and a small ε₂.", "From 0.3 eV, the lowest energy that is looked at, to 1.19 eV the crystal is hyperbolic: ε₁ is negative for one polarisation and positive for another, and in both larger in size than ε₂. The loss matters least at 0.53 eV, where ε is −83 + 19i across c and 5.3 + 0.05i along c. Its upper end is set by the negative ε₁, and just beyond it ε is −8.8 + 9.0i across c.", "The remaining notes are on the crystal's structure and ground state.", "The crystal's relaxation began in space group Pmm2 with 4 atoms in the primitive cell, and ended within 0.03 Å of the higher symmetry of space group P4mm."]}, "run_times": {"this_property": ["r²SCAN+rVV10 single point with independent-particle optics (4 atoms, 500 k-points, 68 bands, k·p interpolation between the k-points): 41 s on 4 vCPUs (AMD EPYC)."]}}